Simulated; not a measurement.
{"step": "Si• + H₂ → Si–H + H", "site": "a dangling bond on Si, backed by two Si and one Ge", "place": "0.8 Å into the Si₀.₇₅Ge₀.₂₅ from interface 2, strained Si₀.₇₅Ge₀.₂₅(110) under SiO₂", "stack": "SiO₂ on strained Si₀.₇₅Ge₀.₂₅(110)", "series": ["a molecule that passivates one dangling bond and frees an H atom (at H125, a dangling bond on Si, backed by two Si and one Ge) in a stack of SiO₂ on strained Si₀.₇₅Ge₀.₂₅(110), by the molecule", "the step X• + H₂ → X–H + H (X is the site's own atom), at the dangling bonds in a stack of SiO₂ on strained Si₀.₇₅Ge₀.₂₅(110)", "X• + H₂ → X–H + H (X is the site's own atom), at the dangling bond that H125 leaves in a stack of SiO₂ on Si(110), and in stacks of the same bonding, by the channel's share of Ge"], "model": "The clean cell has 231 atoms and is 10.9 × 11.5 Å in the plane. It repeats 19 Å of Si₀.₇₅Ge₀.₂₅ and 12 Å of amorphous SiO₂, with no vacuum. In the plane the Si₀.₇₅Ge₀.₂₅ has r²SCAN's lattice constant of Si (a = 5.444 Å). The alloy has its share of Ge in each plane, at random, but its atoms that bond to the film's anions are all Si, and so are those that bear H. Its band edges are those of a 16-atom cell, which in r²SCAN lay within 0.06 eV (about 10% of the gap) of the mean of six random 64-atom ones. The film is one small, fully bonded network of about 2.3 g/cm³, which stands in for the glass. The channel's atoms with one, two and three bonds to O number 10, 1 and 0 at interface 1, and 10, 0 and 0 at interface 2. The cell has the bonds of a model of SiO₂ on Si(110). That is one of 48 networks that were annealed by switching bonds under a model of springs, with six H atoms on chosen sorts of site. The learned potential PET-MAD relaxed the lowest, and r²SCAN chose among eight for a low energy, a clean gap, a small field in the channel and a usual density. The cell was aged until 47 anneals and pushes with PET-MAD proposed nothing that r²SCAN put 0.01 eV lower. r²SCAN then relaxed its atoms and its period. A real interface has many local structures, and this is only one.", "method": "Plane-wave PAW DFT in our DFT code, with waves that fade out about a cutoff of 510 eV and end at 561, the one k-point (¼, ¼, ¼) and 0.01 eV of Gaussian smearing. A model of springs sketched routes for this step, with its possible partners and the sides from which they meet. A learned potential followed those, and proposed 2 routes. The meta-GGA r²SCAN took a single point at each one's top, and relaxed the ends of each, with all atoms free in a fixed lattice. It ran a climbing-image nudged elastic band of five inner images on 2 of them, and the one with about the lowest top is given, with a preference for the named bonds and for low ends. The screened hybrid HSE06 then relaxed that route's ends and band again. The values in the double range-separated hybrid HISS and the long-range corrected hybrid LC-ωPBE are single points on HSE06's structures. The values in r²SCAN+rVV10 and the GGA RPBE are single points on r²SCAN's structures. The periodic images of each stage's fitted dipole are removed by this study's own model of layered dielectrics. Every functional's start, top and end were solved with a search for lower electronic states. This is one step at one site of one model, and another mechanism can be lower. The energies have no vibrations, tunnelling or temperature.", "known_errors": "Against 10 measured activation energies of H₂'s reaction with dangling bonds and of the H's loss, with zero-point terms, HSE06 was 0.35 eV off on average (16% of their size). That missed our marks, but beat predicting no change between like cases. The others' mean misses were: HISS 0.36 eV (17%), r²SCAN 0.39 eV (18%). At the Si and Ge of a channel, its barriers counted from H₂ in the gas were on average 0.33 eV too low (21%), and its energies to free an H atom 0.48 eV too high (18%). Some of the measured barriers count from H₂ dissolved in the oxide, which could move that first error by 0.1 eV (6%) either way. Those are all in Si, SiGe, SiC or SiO₂, and no other material's, passivant's or step's energy was checked. In 162 cases drawn at random, a wider search from another seed found a top over 0.1 eV lower in r²SCAN for 11, by up to 1.05 eV (65% of its barrier). In 124 cases, VASP's r²SCAN barrier on the same structures differed by 0.01 eV on average (0.9%). A site alone was relaxed once from the clean stack's structure, with no search for lower forms. ", "notes": ["In HSE06 and r²SCAN the H that is given off ends bonded to Si7, and not as a free atom."], "conventions": "The reaction energy is the end's less the start's. Each is this route's own local minimum, with the reactants or the products side by side, and their lowest form can lie well under it. Atoms keep their numbers in the clean stack, but for added ones and the site's own H, which follow those, and z runs across the layers. Each near atom is given in one periodic image, so a bond may cross the cell's edge. An IAO charge is an atom's charge in our DFT code's intrinsic atomic orbitals.", "bonds_in_HSE06": {"broken": ["H232–H233"], "formed": ["Si2–H232", "Si7–H233"]}, "barrier_eV": {"HSE06": 0.99, "HISS": 1.17, "LC-ωPBE": 1.26, "r²SCAN": 0.96, "r²SCAN+rVV10": 0.97, "RPBE": 0.87}, "reverse_barrier_eV": {"HSE06": 0.35, "HISS": 0.46, "LC-ωPBE": 0.55, "r²SCAN": 0.31, "r²SCAN+rVV10": 0.31, "RPBE": 0.26}, "reaction_energy_eV": {"HSE06": 0.64, "HISS": 0.71, "LC-ωPBE": 0.71, "r²SCAN": 0.64, "r²SCAN+rVV10": 0.66, "RPBE": 0.61}, "eV over the neutral dangling bond alone and H₂ in the gas": {"start": {"HSE06": 0.23, "HISS": 0.2, "LC-ωPBE": 0.23, "r²SCAN": 0.16, "r²SCAN+rVV10": 0.05, "RPBE": 0.47}, "top": {"HSE06": 1.22, "HISS": 1.37, "LC-ωPBE": 1.49, "r²SCAN": 1.11, "r²SCAN+rVV10": 1.02, "RPBE": 1.34}, "end": {"HSE06": 0.87, "HISS": 0.9, "LC-ωPBE": 0.94, "r²SCAN": 0.8, "r²SCAN+rVV10": 0.71, "RPBE": 1.08}}, "eV over the neutral passivated site alone and a free H atom": {"start": {"HSE06": -0.99, "HISS": -0.94, "LC-ωPBE": -0.83, "r²SCAN": -1.17, "r²SCAN+rVV10": -1.25, "RPBE": -1.01}, "top": {"HSE06": 0.0, "HISS": 0.23, "LC-ωPBE": 0.43, "r²SCAN": -0.22, "r²SCAN+rVV10": -0.28, "RPBE": -0.13}, "end": {"HSE06": -0.35, "HISS": -0.23, "LC-ωPBE": -0.12, "r²SCAN": -0.53, "r²SCAN+rVV10": -0.58, "RPBE": -0.4}}, "reaction_energy_between_the_separated_parts_eV": {"HSE06": 1.22, "HISS": 1.14, "LC-ωPBE": 1.06, "r²SCAN": 1.33, "r²SCAN+rVV10": 1.3, "RPBE": 1.47}, "agreement_of_the_functionals": {"spread_of_the_barrier": "0.39 eV, or 39% of HSE06's barrier", "all_give_the_reaction_energy_one_sign": true}, "paths": {"HSE06": {"distance_along_it_angstrom": [0.0, 0.08, 1.26, 2.41, 3.5, 4.47, 5.34], "uncorrected_energy_eV": [0.0, 0.0, 0.15, 0.36, 0.55, 0.99, 0.64], "lengths_angstrom": {"Si2–H232": [3.7, 3.66, 2.88, 2.34, 2.15, 1.62, 1.48], "Si7–H233": [4.21, 4.18, 3.61, 3.06, 2.47, 1.77, 1.51], "H232–H233": [0.74, 0.74, 0.74, 0.75, 0.76, 1.12, 1.94]}}, "r²SCAN": {"distance_along_it_angstrom": [0.0, 0.86, 1.96, 3.09, 4.35, 5.27, 6.11], "uncorrected_energy_eV": [0.0, 0.03, 0.12, 0.34, 0.59, 0.96, 0.64], "lengths_angstrom": {"Si2–H232": [3.66, 3.73, 2.95, 2.39, 2.12, 1.64, 1.48], "Si7–H233": [4.19, 3.58, 3.68, 3.13, 2.45, 1.75, 1.52], "H232–H233": [0.74, 0.74, 0.74, 0.75, 0.76, 1.08, 1.96]}}}, "hydrogen's_vibrations_in_r²SCAN": {"moving_atoms_with_all_others_held": ["H232", "H233"], "harmonic_modes_per_cm": {"start": [248, 315, 351, 383, 463, 4463], "top": ["965i", 624, 648, 820, 1091, 1446], "end": [616, 659, 694, 856, 1951, 2170], "H₂ in the gas": [4437]}, "zero_point_energy_to_add_eV": {"barrier": {"H": -0.099, "D": -0.07}, "top_over_H₂_in_the_gas": {"H": 0.01, "D": 0.01}, "reverse_barrier": {"H": -0.144, "D": -0.102}, "reaction_energy": {"H": 0.045, "D": 0.032}}}, "rates": {"about": "Estimates as (kT/h) exp(−barrier/kT), with any zero-point term above, and with no entropy or tunnelling. They are for atoms that already lie as at that end, so the supply of a reactant isn't in them. A barrier under 0.15 eV has none, nor has a path with no top between its ends, or an end that is held or that lies over a dip. The isotope ratio is from the harmonic partition functions of the modes above. An error of 0.1 eV is a factor of 18 at 125 °C, and of 6 at 400 °C.", "forward at 125 °C": {"log10_per_second": {"HSE06": 1.6, "HISS": -0.6, "LC-ωPBE": -1.8, "r²SCAN": 2.0, "r²SCAN+rVV10": 1.9, "RPBE": 3.2}, "spread_in_decades": 5.0, "rate_over_that_with_D_for_every_moving_H": 4.2}, "forward at 400 °C": {"log10_per_second": {"HSE06": 6.5, "HISS": 5.1, "LC-ωPBE": 4.5, "r²SCAN": 6.7, "r²SCAN+rVV10": 6.6, "RPBE": 7.4}, "spread_in_decades": 2.9, "rate_over_that_with_D_for_every_moving_H": 2.8}, "reverse at 125 °C": {"log10_per_second": {"HSE06": 10.3, "HISS": 8.9, "LC-ωPBE": 7.8, "r²SCAN": 10.8, "r²SCAN+rVV10": 10.8}, "spread_in_decades": 3.0, "rate_over_that_with_D_for_every_moving_H": 3.5}, "reverse at 400 °C": {"log10_per_second": {"HSE06": 11.6, "HISS": 10.8, "LC-ωPBE": 10.1, "r²SCAN": 11.9, "r²SCAN+rVV10": 11.9}, "spread_in_decades": 1.8, "rate_over_that_with_D_for_every_moving_H": 2.2}}, "electrons_in_HSE06": {"gap of Si₀.₇₅Ge₀.₂₅, eV": 0.9, "start": {"iao_charges": {"H232": -0.01, "H233": 0.0, "Si2": -0.1}, "hirshfeld_spins": {"Si2": 0.54}, "localised orbitals over the valence edge of Si₀.₇₅Ge₀.₂₅": [{"eV": -0.2, "spin": "up", "filling": 1.0, "largest_shares": {"Si2": 0.29}}, {"eV": 1.21, "spin": "down", "filling": 0.0, "largest_shares": {"Si2": 0.35}}]}, "top": {"iao_charges": {"H232": -0.01, "H233": -0.04, "Si2": -0.02}, "hirshfeld_spins": {"Si2": 0.16, "H233": 0.15, "Si7": 0.1, "Si9": 0.07}, "localised orbitals over the valence edge of Si₀.₇₅Ge₀.₂₅": [{"eV": -0.22, "spin": "up", "filling": 1.0, "largest_shares": {"H233": 0.1, "Si9": 0.07, "Si7": 0.07, "Si2": 0.07}}, {"eV": 0.69, "spin": "down", "filling": 0.0, "largest_shares": {"H233": 0.17, "Si2": 0.1, "H232": 0.07, "Si7": 0.07}}]}, "end": {"iao_charges": {"H232": -0.06, "H233": -0.14, "Si2": 0.01}, "hirshfeld_spins": {"Si9": 0.26, "Si7": 0.12, "Si1": 0.08, "Si18": 0.07}, "localised orbitals over the valence edge of Si₀.₇₅Ge₀.₂₅": [{"eV": 0.62, "spin": "down", "filling": 0.0, "largest_shares": {"Si9": 0.22, "Si7": 0.1, "Si1": 0.07, "Si18": 0.07}}]}}, "ends_in_HSE06": {"start": [{"atom": "H232", "bonds_angstrom": {"H233": 0.74}}, {"atom": "H233", "bonds_angstrom": {"H232": 0.74}}, {"atom": "Si2", "bonds_angstrom": {"Si10": 2.324, "Si5": 2.325, "Ge24": 2.338}, "bond_angles_degrees": [112.8, 113.7, 115.1]}], "end": [{"atom": "H232", "bonds_angstrom": {"Si2": 1.483}}, {"atom": "H233", "bonds_angstrom": {"Si7": 1.511}}, {"atom": "Si2", "bonds_angstrom": {"H232": 1.483, "Si10": 2.33, "Si5": 2.339, "Ge24": 2.358}, "bond_angles_degrees": [104.4, 104.5, 108.6, 112.1, 112.5, 114.0]}]}, "near_atoms_in_HSE06_angstrom": {"start": {"H233": [0.38, -0.35, -3.17], "H232": [0.24, -0.42, -2.45], "Si7": [-1.32, 1.45, 0.24], "O174": [-0.24, 1.57, -1.02], "Si2": [2.54, -0.47, 0.44], "O173": [-0.04, -2.36, -0.79], "Si18": [-0.17, 1.45, 2.27], "Si1": [-2.67, -0.49, 0.09], "Si3": [-1.28, -2.39, 0.32], "Ge24": [1.2, -0.48, 2.36], "Si14": [-0.15, -2.42, 2.34], "Si144": [0.72, 2.58, -1.85], "O217": [1.89, 1.76, -2.61], "Si135": [0.74, -3.38, -1.78], "O195": [-1.93, -1.85, -2.98], "Si10": [3.77, 1.48, 0.17], "O218": [1.9, -2.66, -2.62], "O185": [3.26, -0.49, -2.77], "Si5": [3.75, -2.44, 0.19], "Si153": [3.37, 1.1, -2.71], "O198": [4.27, 1.51, -1.42], "Si145": [3.4, -2.09, -2.71], "O231": [4.27, -2.5, -1.39], "O230": [-0.07, -0.21, -5.46], "O162": [-0.82, -2.75, -5.18], "Si131": [-0.47, 1.26, -5.99], "Si158": [-0.19, -1.66, -6.18]}, "top, those over 0.1 Å from the start": {"H233": [0.0, 0.0, 0.0], "H232": [1.04, -0.27, -0.32], "Si7": [-1.19, 1.31, 0.14], "O174": [-0.44, 1.8, -1.27], "O173": [-0.09, -2.46, -0.8], "Ge24": [1.23, -0.48, 2.47], "Si144": [0.71, 2.71, -1.93]}, "end, those over 0.1 Å from the start": {"H233": [-0.13, -0.06, 0.03], "H232": [1.6, -0.47, -0.75], "Si7": [-1.06, 1.13, 0.12], "O174": [-0.49, 1.88, -1.25], "O173": [-0.11, -2.44, -0.79], "Si1": [-2.79, -0.54, 0.08], "Si144": [0.71, 2.71, -1.93]}}, "other_routes_in_r²SCAN": ["Its top lies 0.23 eV over the given one's."], "run_times": ["r²SCAN relaxation in our DFT code (231 atoms): 51 s on 16 vCPUs (AMD EPYC).", "r²SCAN single point with a search for lower states in our DFT code, 5 runs (230 to 232 atoms): 151 to 226 s each on 16 vCPUs (AMD EPYC).", "sketches of the reaction's routes from a model of springs: 3 s on 2 vCPUs (AMD EPYC).", "searches for saddles and their ends with a learned potential, and not DFT (232 atoms): 43 s on one shared H100.", "r²SCAN single point in our DFT code, 2 runs (232 atoms): 61 to 94 s each on 16 vCPUs (AMD EPYC).", "r²SCAN relaxation of a reaction's end in our DFT code, 5 runs (230 to 232 atoms): 101 to 272 s each on 16 vCPUs (AMD EPYC, Intel Xeon).", "r²SCAN elastic band in our DFT code, 2 runs (232 atoms): 767 to 925 s each on 32 vCPUs (AMD EPYC).", "HSE06 relaxation in our DFT code (231 atoms): 279 s on 16 vCPUs (AMD EPYC).", "HSE06 single point with a search for lower states in our DFT code, 5 runs (230 to 232 atoms): 30 to 48 s each on one H200.", "HSE06 relaxation of a reaction's end in our DFT code, 3 runs (230 to 232 atoms): 16 to 24 s each on one H200.", "HSE06 elastic band in our DFT code (232 atoms): 181 s on one H200.", "HISS single point with a search for lower states in our DFT code, 5 runs (230 to 232 atoms): 45 to 65 s each on one H200.", "RPBE single point with a search for lower states in our DFT code, 5 runs (230 to 232 atoms): 114 to 204 s each on 16 vCPUs (AMD EPYC, Intel Xeon).", "r²SCAN+rVV10 single point with a search for lower states in our DFT code, 5 runs (230 to 232 atoms): 125 to 304 s each on 16 vCPUs (AMD EPYC, Intel Xeon).", "LC-ωPBE single point with a search for lower states in our DFT code, 5 runs (230 to 232 atoms): 68 to 122 s each on one H200.", "r²SCAN displacements of hydrogen in our DFT code, 3 runs (232 atoms): 453 to 511 s each on 16 vCPUs (AMD EPYC)."]}